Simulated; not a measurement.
{"formula": "Ca6Sn2Ge", "space_group": "P-62m", "property": "elastic stiffness", "method": {"name": "r²SCAN, from the stresses under strains of about 2% with the atoms relaxed, at 0 K", "program": "dft", "known_error": "In our tests of r²SCAN on semiconductors and insulators without moments, the bulk modulus was typically 6% from the measured one (167 crystals), and the shear modulus 4%, mostly too high (57). The strained cells have tetrahedra with Blöchl's correction."}, "notes": ["The constants are the independent ones, in Voigt's notation, with x along a and y in the plane of a and b.", "The first three moduli are a polycrystal's, as Hill's means of Reuss's and Voigt's bounds, and they give the sound speeds and the Debye temperature. The hydrostatic bulk modulus is a single crystal's, in the limit of zero pressure. The minimum conductivity is Cahill's estimate of what vibrations alone would carry in the same solid fully disordered, at high temperature, and isn't the crystal's.", "An elastically stable crystal can still have unstable vibrations.", "The values leave out spin–orbit coupling."], "caution": "The crystal's structure or ground state is in some doubt; see the notes after the results.", "values": {"bulk_modulus_GPa": 37.7, "shear_modulus_GPa": 26.1, "young_modulus_GPa": 63.6, "poisson_ratio": 0.22, "elastically_stable": true, "elastic_constants_GPa": {"C11": 70.2, "C12": 25.6, "C13": 19.2, "C33": 71.0, "C44": 30.2}, "density_g_per_cm3": 3.3, "hydrostatic_bulk_modulus_GPa": 37.7, "bulk_modulus_bounds_GPa": [37.7, 37.7], "shear_modulus_bounds_GPa": [25.8, 26.4], "universal_anisotropy_index": 0.11, "bulk_over_shear_modulus": 1.44, "young_moduli_along_x_y_z_GPa": [58.6, 58.6, 63.3], "linear_compressibilities_along_x_y_z_per_TPa": [8.54, 8.54, 9.46], "longitudinal_sound_speed_km_per_s": 4.69, "transverse_sound_speed_km_per_s": 2.81, "mean_sound_speed_km_per_s": 3.11, "debye_temperature_K": 296, "minimum_lattice_thermal_conductivity_W_per_m_K": 0.58}, "structure": {"cell": {"a": 8.243, "c": 4.709}, "sites": [["Ca", "3f", 0.2473, 0, 0], ["Ca", "3g", 0.5864, 0, 0.5], ["Sn", "2c", "1/3", "2/3", 0], ["Ge", "1b", 0, 0, 0.5]], "relaxed_in": "r²SCAN", "starting_structure": "a calculated one from the Alexandria database"}, "ground_state": {"method": "r²SCAN", "program": "dft", "energy_above_hull_meV_per_atom": 34, "magnetic_order": "none"}, "notes_on_the_results": {"notes": ["The remaining notes are on the crystal's structure and ground state.", "In r²SCAN, a gap as narrow as this crystal's is often half the real one, or less."]}, "run_times": {"this_property": ["r²SCAN relaxation in a fixed cell for the elastic constants, 4 runs (9 atoms, 1,215 k-points): from 15 s (2 steps) to 56 s (4 steps) on 16 vCPUs (AMD EPYC), summing to 2.2 min."]}}